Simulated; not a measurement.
{"property": "adsorption energy", "adsorbate": "H2S", "adsorbate_name": "hydrogen sulfide", "adsorbate_formula": "H2S", "surface": "bare α-Al₂O₃(0001)", "series": ["Adsorption of the hydrides of Si, P, S and Cl on bare α-Al₂O₃(0001), changing the element", "Adsorption of the hydrides of group 16 on bare α-Al₂O₃(0001), changing the element", "Adsorption of H2S and the thiols, RSH, on bare α-Al₂O₃(0001), changing the group R", "Adsorption of H2S on bare oxides, changing the oxide", "Adsorption of H2S on bare Al₂O₃, changing its form and face", "Adsorption of H2S on α-Al₂O₃(0001), changing how the surface is ended"], "definition": "The energy of the slab with one adsorbate, less those of the relaxed clean slab and the free adsorbate, so that a negative one means binding. It has no zero-point, thermal or spin–orbit term.", "method": "Plane-wave PAW DFT, with a dipole correction and Gaussian smearing of 0.01 eV, extrapolated to none. r²SCAN+rVV10 relaxed the slabs at a cutoff of 570 eV with the Γ point. rev-vdW-DF2, RPBE-D3, HSE06-D3 and ωB97M-V are self-consistent single points on those structures, at 510 eV (570 for ωB97M-V). D3 is the dftd3 library's, with zero damping for RPBE and Becke–Johnson damping for HSE06. The free adsorbate is in a box, at Γ. The DFT code's cutoffs are the middle of a smooth edge, and its single points have its search for lower electronic states. The slab's runs have no spin, and that with the adsorbate was tested for a magnetic state.", "slab": "The slab was cut from the bulk crystal, with 4 Al–O₃–Al layers, of which the lowest is held. Its back is bare and relaxed. Its cell has 56 Al and 84 O, and one adsorbate on one side, which is 0.73 per nm².", "search": "The learned potential PET-MAD with D3 proposed poses from 80 starts and 24 further moves, and a second search proposed other sites for a product. DFT took a few steps in 9 trials, and went on to relax 5. The search was for the whole molecule, and didn't look for its reactions, whose products may lie much lower. Starts were put in contact, so a barrier may lie between the gas and a structure here.", "known_errors": "Against 25 measured energies of small molecules on bare MgO, TiO₂ and ZnO, r²SCAN+rVV10 passed our check. It missed them by 0.12 eV on average (20% of their mean), always binding too strongly, and changes between like cases by 0.08 eV (23%). The other methods' errors in the energies were 9% in rev-vdW-DF2, 17% in RPBE-D3, 24% in HSE06-D3 and 19% in ωB97M-V. None of those adsorbates had S, so this case counts as unchecked. In 76 adsorptions of molecules on silicon and, less often, its oxide and nitride, mostly weak ones, the mean differences from our values corrected to CCSD(T) were 8% (0.05 eV) for r²SCAN+rVV10, 10% for rev-vdW-DF2, 12% for ωB97M-V, 15% for RPBE-D3 and 17% for HSE06-D3. In 70 random cases, two searches that were at least as thorough as this one differed by over 0.05 eV in five (by up to 1.2 eV, or about 50%), and in a sixth only one of them found a minimum with the molecule whole. So a lower structure is missed in a few per cent or more. In 25 cases, 1.3 to 2 times the area moved the energy by 0.02 eV on average (1%), and 0.19 at most. In 27 cases on nine crystalline faces, a slab half as thick again moved it by 0.01 eV on average (1%) and 0.08 at most, but on rutile TiO₂(110) the thickness moved it by up to 0.3 eV (12%).", "adsorption_energy_eV": {"r²SCAN+rVV10": -1.02, "rev-vdW-DF2": -0.93, "RPBE-D3": -0.93, "HSE06-D3": -1.08, "ωB97M-V": -0.93}, "agreement": "The 5 functionals agree on the sign. They span 0.15 eV, or 15% of r²SCAN+rVV10's value.", "lower_product_from_another_start": {"about": "So in r²SCAN+rVV10 the whole adsorbate is at best metastable. The barrier to this wasn't calculated and may be high, and other products may lie lower.", "binding": "It is split into SH (bonded to the surface's Al) and H (bonded to the surface's O). Within the adsorbate 1 S–H bond opened.", "energy_from_the_same_zero_eV": {"r²SCAN+rVV10": -1.61, "rev-vdW-DF2": -1.48, "RPBE-D3": -1.56, "HSE06-D3": -1.69, "ωB97M-V": -1.57}}, "log10_of_the_desorption_rate_per_s": {"about": "Only an estimate, which takes the binding energy for the barrier. Its prefactor of 1e15 per second is assumed, and could be off by two or three powers of ten. Each 0.1 eV of error in the energy is about another, and r²SCAN+rVV10 mostly binds too strongly, so the true rate is probably higher, and may lie outside the range. A reaction may come first.", "150 °C": {"r²SCAN+rVV10": 3, "range_over_the_functionals": [2, 4]}, "300 °C": {"r²SCAN+rVV10": 6, "range_over_the_functionals": [6, 7]}}, "in_r²SCAN+rVV10": {"geometry": {"about": "A bond here is a distance within 0.4 Å of the sum of two covalent radii, or 0.3 Å with H.", "binding": "Its S is bonded to 1 Al of the surface. It donates 1 hydrogen bond.", "bonds_to_the_surface": {"adsorbate S (which had bonds to 2 H) to surface Al (which had bonds to 3 O)": {"ang": [2.44], "bond_index_ICOBI": [0.48]}}, "hydrogen_bonds_ang": [{"adsorbate S–H···O": 2.04}], "height_of_its_lowest_S_over_the_outermost_Al_and_O_ang": 2.62, "its_most_changed_bonds_free_and_adsorbed_ang": {"S–H": [[1.341, 1.373], [1.341, 1.346]]}, "angles_free_and_adsorbed_deg": {"at its bonded S": [[91.9], [92.9]]}, "largest_move_in_the_slab_but_for_H_ang": {"Al": 0.28}, "shortest_distance_to_its_periodic_images_ang": 11.15}, "parts_of_the_energy_eV": {"straining_the_slab": 0.27, "straining_the_adsorbate": 0.01, "joining_the_two_in_those_shapes": -1.3}, "rVV10's_term_within_the_whole_eV": -0.15, "bader_charges_e": {"net_on_the_adsorbate's_atoms": 0.01, "at_its_closest_bonds_before_and_after": {"adsorbate S (which had bonds to 2 H)": [0.06, -0.18], "surface Al (which had bonds to 3 O)": [2.55, 2.55]}}, "dipole_of_the_free_adsorbate_debye": 1.01, "shift_of_the_vacuum_level_on_adsorption_eV": -0.28, "vibrations": {"about": "Harmonic and unscaled. The slab is fixed but for atoms bonded to the adsorbate (unless 6.5 or more times as heavy as their partner), so some modes are partly the slab's. The zero-point change is with all of it fixed. The adsorbed list has only modes with over 12% of their kinetic energy on the adsorbate, so it may lack the Al–S stretching against the surface, in which mostly the slab's lighter atom moves. Modes against the surface are rough, and those under 100 cm⁻¹ aren't listed.", "free_per_cm": [2717, 2702, 1202], "adsorbed_per_cm": [2677, 2363, 1182, 715, 614, 595, 498, 287, 191], "change_of_zero_point_energy_on_adsorption_eV": 0.09}, "structure": {"about": "In Å, from the slab's nearest atom, with z along the outward normal.", "cell_ang": [[12.576, 0.0, 0.0], [-6.288, 10.891, 0.0], [0.0, 0.0, 24.0]], "adsorbate": ["S 1.94 -0.77 2.60", "H 0.90 -0.41 1.79", "H 2.31 0.51 2.81"], "nearest_atoms_of_the_slab": ["O 0.00 0.00 0.00", "Al 2.89 -0.96 0.37", "O 1.62 -2.02 -0.09", "O 2.64 0.67 -0.09", "Al 1.12 1.10 -0.92", "Al -1.59 0.59 -0.02", "Al 0.23 -1.49 -1.21", "O -0.96 -2.41 -0.04", "O 0.71 2.62 -0.05", "O 4.44 -1.55 -0.04"]}}, "orbital_levels_from_the_vacuum_eV": {"about": "A thin slab's edges differ from a thick crystal's, and may be those of either face. An empty level within 1.2 eV of the vacuum is left out.", "r²SCAN+rVV10": {"clean_slab_over_the_whole_zone": {"highest_filled": -6.63, "lowest_empty": -1.29}, "free_adsorbate": {"highest_filled": -6.54}, "with_the_adsorbate_on_the_mesh": {"highest_filled": -6.33, "shares_of_those_on_the_adsorbate": [0.01]}}, "HSE06": {"clean_slab_over_the_whole_zone": {"highest_filled": -7.37}, "free_adsorbate": {"highest_filled": -7.17}, "with_the_adsorbate_on_the_mesh": {"highest_filled": -7.07, "shares_of_those_on_the_adsorbate": [0.01]}}}, "runs_below": "They are those on the slab with its adsorbate, and any that ran out of memory. The references' had like inputs, and are left out with their warnings. The first steps were stopped after six on purpose, which the DFT code can call a failure.", "run_times": ["search for poses with the learned potential PET-MAD-S 1.6.0 and D3 (143 atoms): 1,566 s on 16 vCPUs (AMD EPYC).", "r²SCAN+rVV10 first steps from several poses in the DFT code, 3 runs (143 atoms): 67 to 255 s each on 8 vCPUs (AMD EPYC).", "r²SCAN+rVV10 relaxation, 5 runs (143 atoms): 76 to 115 s each on 8 vCPUs (AMD EPYC).", "relaxations with a learned potential, and not DFT (143 atoms): 25 s on one shared H100.", "r²SCAN+rVV10 forces at displaced structures, for vibrations, in the DFT code (143 atoms): 725 s on 8 vCPUs (AMD EPYC).", "r²SCAN+rVV10 single point, 2 runs (143 atoms): 85 to 160 s each on 8 vCPUs (AMD EPYC).", "rev-vdW-DF2 and RPBE single points, 2 runs (143 atoms): 42 to 43 s each on 8 vCPUs (AMD EPYC).", "HSE06 single point, 2 runs (143 atoms): 13 to 17 s each on one H200.", "ωB97M-V single point, 2 runs (143 atoms): 21 to 28 s each on one H200."]}